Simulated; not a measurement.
{"formula": "RbCa2ReN4", "space_group": "Pmn2_1", "property": "relaxed structure and formation energy", "method": {"name": "r²SCAN", "program": "dft", "known_error": "On compounds other than oxides and halides in our tests, it missed measured formation enthalpies by 0.06 eV per atom and volumes by 1.6% on average. Its competing phases and elements may have used any of our builds. Put on one zero, their energies agreed within 0.13 meV per atom in nine of ten, but about one magnetic run in fifty ended in another state."}, "notes": ["A learned potential took the relaxation's first steps, and DFT finished it. No distortion of lower symmetry was looked for, except any that an order of spins or orbitals brings, so the crystal may be unstable against one.", "The values with spin–orbit coupling rest on a further run, with no atom moved. All the others leave it out.", "The hull is built from a list of measured and predicted phases of these elements, in the same method. Most of those were relaxed by a learned potential and then loosely by DFT, which in a few left the potential's cell as it was.", "In our tests the cohesive energies of 22 transition metals missed by 0.4 eV per atom on average, and a compound carries its elements' errors in proportion.", "A label such as N1 counts that element's sites, in the structure's order.", "The formation energy is relative to bcc Rb, fcc Ca, hcp Re and N₂ molecules.", "Our list of phases has no other structure of this formula, so none was compared.", "The gap in r²SCAN is typically 20 to 30% too narrow, by our tests."], "values": {"formation_energy_eV_per_atom": -0.892, "energy_above_hull_meV_per_atom": 0, "cohesive_energy_eV_per_atom": 4.84, "band_gap_eV": 3.21, "gap_is_direct": false, "least_direct_gap_eV": 3.3, "density_g_per_cm3": 4.69, "volume_Å3_per_atom": 18.06, "magnetic_order": "none", "formation_energy_with_spin_orbit_eV_per_atom": -0.884, "band_gap_with_spin_orbit_eV": 3.2, "least_direct_gap_with_spin_orbit_eV": 3.28, "dimensions_of_bonding": 3, "is_polar": true, "nearest_neighbours_Å": {"Re–N": 1.82, "Ca–N": 2.35, "Rb–N": 2.86}, "neighbours": {"Rb": "6 N at 2.86 to 3.23 Å", "Ca": "4 N (2 at 2.35 and 2 at 2.39 Å) [CaN₄, with angles of 100 to 136°]", "Re": "4 N at 1.82 Å [ReN₄ tetrahedron]", "N1": "1 Re at 1.82 Å, 2 Ca at 2.39 Å and 2 Rb at 2.96 and 3.04 Å", "N2": "1 Re at 1.82 Å, 2 Ca at 2.39 Å and 2 Rb at 2.98 and 3.23 Å", "N3": "1 Re at 1.82 Å, 2 Ca at 2.35 Å and 1 Rb at 2.86 Å"}, "shortest_distances_of_other_pairs_Å": {"Ca–Re": 3.54, "Rb–Ca": 3.57, "Rb–Re": 3.7, "Ca–Ca": 3.72}, "lowest_mixture_of_other_formulas": [{"formula": "Ca4ReN5", "space_group": "I4", "share_of_atoms": 0.625, "formation_energy_eV_per_atom": -1.036, "structure_is_from": "Alexandria"}, {"formula": "Rb2ReN3", "space_group": "Cmce", "share_of_atoms": 0.375, "formation_energy_eV_per_atom": -0.472, "structure_is_by_analogy": true}], "energy_above_that_mixture_meV_per_atom": -68}, "structure": {"cell": {"a": 8.399, "b": 5.857, "c": 5.873}, "sites": [["Rb", "2a", 0, 0.2059, 0], ["Ca", "4b", 0.247, 0.3044, 0.4943], ["Re", "2a", 0, 0.7949, 0.4787], ["N", "2a", 0, 0.1038, 0.5067], ["N", "2a", 0, 0.7289, 0.1764], ["N", "4b", 0.1784, 0.6761, 0.609]], "relaxed_in": "r²SCAN", "before_relaxation": {"source": "a calculated one from the Alexandria database", "space_group": "Pmn2_1", "cell": {"a": 8.327, "b": 6.019, "c": 5.957}, "sites": [["Rb", "2a", 0, 0.1906, 0], ["Ca", "4b", 0.2462, 0.3105, 0.4899], ["Re", "2a", 0, 0.7942, 0.4774], ["N", "2a", 0, 0.0989, 0.509], ["N", "2a", 0, 0.7307, 0.1753], ["N", "4b", 0.1804, 0.6732, 0.6071]]}}, "notes_on_the_results": {"notes": ["Through its 4 N, Ca shares corners with 4 Ca (Ca–N–Ca 105 to 126°) and 4 Re. Through its 4 N, Re shares corners with 8 Ca. That count leaves out Rb.", "The relaxed crystal is itself among the listed phases, one from Alexandria.", "No moments survive from a start with parallel spins.", "The band gap is indirect, from the zone-boundary point k = (0, 0.5, 0) to a point near k = (0.04, 0.49, 0.4). The least direct gap lies at a point near k = (0, 0.47, 0.33). Here k is in the reciprocal axes of the conventional cell."]}, "run_times": {"relaxation_and_ground_state": ["The learned potential PET-MAD, first guess at the structure, which DFT may not use (16 atoms): 10 s on 4 vCPUs (AMD EPYC).", "r²SCAN single point, 3 runs (16 atoms): from 12 s (24 k-points) to 28 s (150 k-points) on 4 vCPUs (AMD EPYC), summing to 63 s.", "r²SCAN relaxation (16 atoms, 36 k-points, 5 steps): 17 s on 4 vCPUs (AMD EPYC).", "r²SCAN single point with band energies (16 atoms, 36 k-points, bands at 72 k-points): 15 s on 16 vCPUs (AMD EPYC).", "r²SCAN single point with band energies, 2 runs (16 atoms, 36 k-points): 21 s (bands at 27 k-points) and 26 s (bands at 37 k-points) on 4 vCPUs (AMD EPYC).", "r²SCAN+SOC single point with band energies (16 atoms, 24 k-points, bands at 16 k-points): 21 s on 16 vCPUs (AMD EPYC).", "Together these used 19 vCPU-minutes."]}}